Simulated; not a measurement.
{"material": "amorphous Ti₅₉Mo₂₇Pd₁₄", "nominal_atomic_percent": {"Mo": 27.0, "Pd": 14.0, "Ti": 59.0}, "how_its_cells_were_made": "The learned potential PET-MAD-S 1.6 cooled 6 melts of about 100 atoms (starting temperature 1600 to 1800 K) at 13 to 14 K/ps, with its pressure corrected to DFT's, to 45% of their starting temperature, and then to 300 K in a few ps. VASP, in r²SCAN at one k-point, without spin, then relaxed each glass's atoms and volume at 0 K. So fast a quench leaves more disorder than a real glass has, and the composition may really crystallise or unmix.", "cell": "Number 3 of 4. One cell's values scatter about the glass's.", "atoms_in_the_cell": {"Mo": 27, "Pd": 14, "Ti": 59}, "structure": {"method": "A learned potential's quench, relaxed in r²SCAN by VASP.", "cubic_cell_side_angstrom": 11.798, "positions_angstrom": {"Mo": [[3.59, 2.78, 3.92], [8.7, 5.11, 4.54], [10.72, 2.57, 4.85], [1.77, 5.19, 10.83], [7.91, 9.7, 1.65], [8.17, 7.01, 0.41], [2.97, 6.42, 1.49], [1.41, 6.31, 5.51], [10.49, 8.69, 1.48], [1.38, 3.34, 5.79], [10.13, 8.6, 8.75], [7.74, 8.14, 5.94], [6.9, 1.11, 6.57], [8.1, 0.34, 2.5], [9.28, 4.01, 8.72], [2.63, 8.28, 6.83], [0.13, 0.75, 10.08], [5.83, 3.33, 7.93], [8.72, 6.63, 9.67], [0.38, 2.69, 0.17], [0.63, 5.0, 1.32], [10.7, 7.24, 4.69], [6.17, 6.87, 10.43], [1.48, 1.12, 7.82], [2.83, 10.85, 7.34], [10.04, 6.18, 2.01], [10.65, 0.99, 2.79]], "Pd": [[9.5, 11.5, 9.73], [3.69, 9.72, 0.01], [2.95, 3.3, 8.13], [4.37, 6.95, 8.37], [6.1, 6.24, 4.55], [5.67, 8.86, 3.72], [11.33, 5.97, 9.06], [7.89, 2.76, 0.59], [5.52, 2.52, 10.83], [11.64, 9.94, 10.73], [11.37, 11.57, 5.62], [6.69, 11.01, 9.32], [2.97, 9.36, 2.53], [3.73, 10.57, 4.83]], "Ti": [[10.08, 3.38, 1.9], [8.95, 9.24, 10.91], [5.25, 4.98, 0.32], [7.42, 10.33, 4.59], [6.65, 5.64, 7.44], [0.07, 10.53, 7.99], [3.88, 5.06, 6.11], [1.74, 0.75, 5.02], [5.52, 10.75, 6.72], [1.57, 8.32, 9.38], [3.67, 7.21, 10.96], [10.17, 4.8, 11.31], [5.54, 7.47, 1.61], [8.51, 10.91, 7.44], [3.46, 7.42, 4.07], [0.11, 7.66, 7.18], [2.66, 2.13, 10.45], [1.45, 8.81, 0.56], [3.37, 0.44, 2.77], [7.14, 8.46, 8.41], [3.99, 1.79, 6.26], [3.06, 3.26, 1.22], [11.26, 7.25, 11.32], [4.6, 0.82, 8.7], [9.79, 2.16, 10.73], [11.13, 4.53, 6.75], [4.38, 4.67, 9.63], [11.39, 4.86, 3.92], [4.89, 4.84, 2.88], [5.63, 2.02, 1.82], [7.36, 4.36, 10.29], [0.74, 10.75, 2.8], [7.54, 5.04, 1.96], [5.79, 0.78, 4.28], [4.42, 9.52, 9.04], [1.56, 0.35, 0.65], [8.07, 2.66, 3.62], [9.3, 6.41, 6.94], [10.4, 1.62, 7.69], [2.24, 4.94, 3.55], [10.03, 9.3, 6.1], [0.73, 7.43, 2.87], [9.04, 0.58, 5.11], [7.64, 1.66, 9.05], [2.33, 11.12, 9.97], [8.45, 3.31, 6.44], [1.15, 9.34, 5.05], [7.41, 0.12, 11.76], [10.03, 10.04, 3.5], [8.15, 7.59, 3.35], [6.19, 9.34, 11.32], [5.57, 10.83, 1.91], [6.05, 3.58, 5.14], [4.56, 0.27, 11.46], [0.29, 3.35, 9.28], [5.2, 8.02, 6.22], [1.98, 5.65, 8.2], [1.0, 2.42, 2.87], [10.43, 11.37, 0.75]]}}, "density": {"method": "The volume that VASP's r²SCAN gave after the learned potential's quench.", "known_error": "Against 31 measured amorphous metals it was 3% high on average, and its root-mean-square error in a change was 9%.", "g_per_cm3": 6.98}, "resistivity": {"method": "Calculated by the Kubo–Greenwood formula, in r²SCAN without spin, by our plane-wave PAW DFT code, at 500 eV on a shifted 3×3×3 mesh. The formula's delta function is broadened to a half-width of 0.1 eV at 1/e of its height. The conductivity is averaged over the axes. The structure is VASP's relaxed one, with no thermal motion, so the temperature enters only by the Fermi function. Spin–orbit coupling, localisation beyond the cell, and a real sample's impurities, voids and surfaces are left out.", "known_error": "It narrowly missed our bar on 93 measured amorphous metals with under 40% of Mn, Fe and Co. It was about 10% low on average, and the root-mean-square error of the logarithm was 26% (32% among films), against 53% for one constant. By a split made afterwards, the 71 that are based on transition metals give 21% against 28%, with 83% of clearly different pairs in the right order, where our bar is 85%. All ten that measure over 300 µΩ cm came out at 0.4 to 0.7 of that. Only one of the 93 held nitrogen, and none was a boride or phosphide of an early transition metal.", "at_300_k_microohm_cm": 152.0, "at_other_broadenings_microohm_cm": {"0.05 eV": 157.0, "0.2 eV": 149.0, "0.4 eV": 146.0}, "notes_on_the_results": {"cautions": ["Among the checked alloys that were calculated at 100 to 200 µΩ cm, one constant did as well as this method (22%), so a small difference from another such alloy may not be real."]}}, "density_of_states": {"method": "Our sums over the same levels, in r²SCAN without spin, by our plane-wave PAW DFT code, each broadened by exp(−x²/s²) with s = 0.15 eV, and counting both spins.", "known_error": "It wasn't checked against measurements. A measured Sommerfeld coefficient is larger than the bare one, by the electrons' coupling to vibrations and spins.", "at_the_fermi_level_per_ev_and_atom": 1.0}, "run_times": ["r²SCAN ground state and Kubo–Greenwood sums in our DFT code (100 atoms): 374 s on 16 vCPUs (AMD EPYC)."]}